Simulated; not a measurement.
{"formula": "C26H22N4O6", "space_group": "P-1", "property": "relaxed structure and formation energy", "method": {"name": "r²SCAN+rVV10", "program": "dft", "known_error": "On molecular and organic crystals with hydrogen in our tests, none with a Hubbard U, it put 14 formation energies 0.1 eV per atom below their measured enthalpies, and made volumes 5% too small, on average. Its competing phases and elements may have used any of our builds. Put on one zero, their energies agreed within 0.13 meV per atom in nine of ten, but about one magnetic run in fifty ended in another state."}, "notes": ["The hull is built from a list of measured and predicted phases of these elements, in the same method. Most of those were relaxed by a learned potential and then loosely by DFT, which in a few left the potential's cell as it was.", "The formation energy leaves out zero-point energy, which matters with so much hydrogen.", "The cohesive energy is relative to free atoms, and not to free molecules.", "An organic compound can lie far above the hull and still keep, since its bonds change only over high barriers.", "The groups are judged by their atoms' distances, and leave out bonds to metals.", "A label such as C1 counts that element's sites, in the structure's order.", "The formation energy is relative to graphite, H₂ molecules, O₂ molecules and N₂ molecules.", "Our list of phases has no other structure of this formula, so none was compared."], "caution": "Some of these results are doubtful; see the notes after them.", "values": {"formation_energy_eV_per_atom": -0.194, "energy_above_hull_meV_per_atom": 231, "cohesive_energy_eV_per_atom": 5.16, "band_gap_eV": 1.74, "gap_is_direct": true, "least_direct_gap_eV": 1.74, "density_g_per_cm3": 1.54, "volume_Å3_per_atom": 9.02, "magnetic_order": "none", "covalent_groups_of_non_metals_per_formula_unit": {"C6H6O6": 1, "C10H8N2": 2}, "dimensions_of_bonding": 0, "is_polar": false, "nearest_neighbours_Å": {"H–O": 0.98, "C–H": 1.08, "C–N": 1.33, "C–O": 1.36}, "neighbours": {"C1, C2 and C3": "1 O at 1.36 to 1.37 Å and 2 C at 1.40 Å", "C4 and C12": "1 H at 1.09 Å, 1 N at 1.33 Å and 1 C at 1.39 Å (N–C–C 123 to 124°)", "C5, C6, C7, C10, C11 and C13": "1 H at 1.08 Å and 2 C at 1.39 to 1.40 Å (C–C–C 118 to 120°)", "C8 and C9": "1 N at 1.34 Å and 2 C at 1.40 to 1.48 Å", "H1 and H7": "1 O at 1.01 Å, facing 1 N at 1.66 to 1.67 Å (O–H···N 161 to 170°)", "H2, H3, H4, H5, H6, H8, H9 and H10": "1 C at 1.08 to 1.09 Å", "H11": "1 O at 0.98 Å, facing 1 O at 1.82 Å (O–H···O 148°)", "O1, O2 and O3": "1 H at 0.98 to 1.01 Å and 1 C at 1.36 to 1.37 Å", "N1 and N2": "2 C at 1.33 to 1.34 Å (119° apart)"}, "lowest_mixture_of_other_formulas": [{"formula": "C", "share_of_atoms": 0.44}, {"formula": "NH3·H2O", "space_group": "Pbca", "share_of_atoms": 0.362, "formation_energy_eV_per_atom": -0.675}, {"formula": "(NH4)2CO3·H2O", "space_group": "Pnma", "share_of_atoms": 0.147, "formation_energy_eV_per_atom": -0.855, "structure_is_from": "OQMD"}, {"formula": "H2O", "space_group": "R-3", "share_of_atoms": 0.052, "formation_energy_eV_per_atom": -1.067, "structure_is_from": "the Materials Project"}], "energy_above_that_mixture_meV_per_atom": 231}, "structure": {"cell": {"a": 7.188, "b": 7.774, "c": 9.765, "alpha": 76.4, "beta": 80.74, "gamma": 85.33}, "sites": [["C", "2i", 0.0014, 0.084, 0.3561], ["C", "2i", 0.1691, 0.9448, 0.5517], ["C", "2i", 0.1715, 0.0299, 0.4087], ["C", "2i", 0.1833, 0.5185, 0.24], ["C", "2i", 0.2299, 0.2791, 0.897], ["C", "2i", 0.2377, 0.2049, 0.7803], ["C", "2i", 0.239, 0.688, 0.2306], ["C", "2i", 0.2609, 0.5425, 0.9978], ["C", "2i", 0.2671, 0.4578, 0.8764], ["C", "2i", 0.284, 0.3104, 0.6446], ["C", "2i", 0.3114, 0.7862, 0.0973], ["C", "2i", 0.3172, 0.4867, 0.6331], ["C", "2i", 0.3242, 0.7127, 0.9796], ["H", "2i", 0.0814, 0.2571, 0.1794], ["H", "2i", 0.1258, 0.4355, 0.3417], ["H", "2i", 0.1958, 0.1986, 1.0033], ["H", "2i", 0.2064, 0.0672, 0.7952], ["H", "2i", 0.2247, 0.7426, 0.3243], ["H", "2i", 0.2929, 0.2578, 0.5502], ["H", "2i", 0.3223, 0.7743, 0.6727], ["H", "2i", 0.3507, 0.5762, 0.5297], ["H", "2i", 0.358, 0.9183, 0.0871], ["H", "2i", 0.3846, 0.7843, 0.8752], ["H", "2i", 0.4428, 0.0332, 0.369], ["O", "2i", 0.0049, 0.8447, 0.7844], ["O", "2i", 0.338, 0.8907, 0.5996], ["O", "2i", 0.3356, 0.0557, 0.3159], ["N", "2i", 0.1926, 0.4476, 0.1273], ["N", "2i", 0.3099, 0.5592, 0.7449]], "relaxed_in": "r²SCAN+rVV10", "before_relaxation": {"source": "a measured one from the Crystallography Open Database", "space_group": "P-1", "cell": {"a": 7.291, "b": 7.943, "c": 9.92, "alpha": 76.58, "beta": 80.96, "gamma": 86.32}, "sites": [["C", "2i", 0.0034, 0.082, 0.3581], ["C", "2i", 0.1656, 0.9454, 0.5521], ["C", "2i", 0.17, 0.028, 0.4106], ["C", "2i", 0.1886, 0.5197, 0.2352], ["C", "2i", 0.2291, 0.283, 0.8962], ["C", "2i", 0.2351, 0.21, 0.7807], ["C", "2i", 0.2438, 0.6873, 0.2255], ["C", "2i", 0.2616, 0.5435, 0.9959], ["C", "2i", 0.2662, 0.4593, 0.8753], ["C", "2i", 0.2795, 0.3136, 0.6468], ["C", "2i", 0.3124, 0.7846, 0.0935], ["C", "2i", 0.313, 0.4874, 0.6351], ["C", "2i", 0.3236, 0.7121, 0.9773], ["H", "2i", 0.077, 0.239, 0.185], ["H", "2i", 0.141, 0.446, 0.3248], ["H", "2i", 0.198, 0.211, 0.9884], ["H", "2i", 0.204, 0.087, 0.7928], ["H", "2i", 0.232, 0.731, 0.3112], ["H", "2i", 0.287, 0.269, 0.5611], ["H", "2i", 0.315, 0.795, 0.663], ["H", "2i", 0.342, 0.567, 0.5444], ["H", "2i", 0.356, 0.902, 0.0849], ["H", "2i", 0.376, 0.775, 0.8857], ["H", "2i", 0.427, 0.037, 0.364], ["O", "2i", 0.002, 0.8477, 0.7818], ["O", "2i", 0.3329, 0.8933, 0.5999], ["O", "2i", 0.334, 0.0539, 0.319], ["N", "2i", 0.1957, 0.4485, 0.124], ["N", "2i", 0.3073, 0.5602, 0.7454]]}}, "measured": ["Measured at 100 K: a = 7.291 Å, b = 7.943 Å, c = 9.920 Å, α = 76.58°, β = 80.96° and γ = 86.32° (Cowan et al., Acta Crystallographica C, 2001; COD 2012265). The relaxed volume is 5.2% smaller. In the measured cell, the relaxed fractional coordinates put every atom but H within 0.06 Å of its measured place, and every H within 0.19 Å. A measured place of H is often rough, above all where it was found with X-rays, which hardly see H and put it too near the atom that it is bonded to."], "notes_on_the_results": {"notes": ["DFT reaches this structure both by itself and after a learned potential has taken the relaxation's first steps. No distortion of lower symmetry was looked for, except any that an order of spins or orbitals brings, so the crystal may be unstable against one.", "Its volume ends 5% smaller than in the measured structure from which it began. The calculation leaves out thermal and zero-point expansion.", "The strongest bonds, judged by their lengths, form separate C₁₀H₈N₂ and C₆H₆O₆ groups, and the shortest contact between those is H–N at 1.66 Å. Between atoms other than H it is O–N at 2.64 Å.", "No moments survive from a start with parallel spins.", "The band gap is direct, at the zone-boundary point k = (0.5, 0.5, 0.5). The valence bands are as high at the zone-boundary point k = (0, 0.5, 0.5), to within 0.01 eV. Here k is in the reciprocal axes of the conventional cell.", "In our tests on crystals of molecules, so narrow a gap in r²SCAN+rVV10 was typically 25 to 40% narrower than HSE06's, which may itself be too narrow."]}, "run_times": {"relaxation_and_ground_state": ["The learned potential PET-MAD, first guess at the structure, which DFT may not use (58 atoms): 39 s on 4 vCPUs (AMD EPYC).", "r²SCAN+rVV10 single point, 2 runs (58 atoms, 18 k-points, spin-polarised): 16 to 18 s each on 16 vCPUs (Intel Xeon).", "r²SCAN+rVV10 relaxation, 4 runs (58 atoms): from 23 s (18 k-points, 11 steps) to 31 s (90 k-points, 2 steps) on 16 vCPUs (Intel Xeon), summing to 1.9 min.", "r²SCAN+rVV10 single point with band energies, 2 runs (58 atoms, 24 k-points): 17 s (bands at 108 k-points) and 27 s (bands at 45 k-points) on 16 vCPUs.", "Together these used 53 vCPU-minutes."]}}